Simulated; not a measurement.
{"formula": "RbZnNpS3", "space_group": "Cmcm", "property": "electric field gradients and quadrupole couplings", "method": {"name": "r²SCAN+rVV10", "program": "dft", "known_error": "In our tests on 74 crystals, none a known magnet or with a U, 83 quadrupole couplings lay typically 10% from the measured ones, but small ones can be far off, and in four salts with nearly degenerate d orbitals Fe's Mössbauer splittings were mostly 1.6 to 3 times too large."}, "notes": ["The gradients are for atoms at rest. Vzz is the tensor's principal value of largest size. A coupling is the size of eQVzz/h, for the isotope's tabulated quadrupole moment Q (Stone, IAEA, INDC(NDS)-0833, 2021). A site's number counts its element's sites in the structure's order.", "Spin–orbit coupling is left out, which can move the gradients at and beside Np. In our tests it moved some heavy elements' by next to nothing, and Bi's in Bi₂Se₃ by over half.", "The gradients are those of the magnetic state, whose order, uneven filling of the orbitals or slight distortion can give a site a gradient or an asymmetry that the structure's symmetry forbids. Where it makes a site's atoms differ, the largest is given. An NQR line leaves out the hyperfine field of that order, which would split it.", "The remaining notes are on the crystal's structure and ground state.", "A partly filled 5f shell has several states in r²SCAN, and a calculation can end in one that is up to 0.1 eV per atom above the lowest, with another gap and another ranking of the magnetic orders.", "The ground state's moments on neptunium are the spins alone, without the orbital moments that spin–orbit coupling brings. The real moments on neptunium, and their order, may be quite different, or they may vanish.", "r²SCAN puts the filled 5f levels of neptunium too high and the empty ones too low, so the real gap may be much wider than r²SCAN's.", "With spin–orbit coupling a gap in r²SCAN+rVV10 is usually too narrow, so it needn't be nearer the real one than the gap without.", "r²SCAN+rVV10 can choose the wrong magnetic order, or give one to a crystal that really has none."], "caution": "Some of these results are doubtful; see the notes after them.", "structure": {"cell": {"a": 4.071, "b": 14.415, "c": 10.798}, "sites": [["Rb", "4c", 0, 0.2594, 0.25], ["Zn", "4c", 0, 0.5406, 0.25], ["Np", "4a", 0, 0, 0], ["S", "4c", 0, 0.9436, 0.25], ["S", "8f", 0, 0.376, 0.5689]], "relaxed_in": "r²SCAN+rVV10", "starting_structure": "a calculated one from the Alexandria database"}, "values": {"sites": {"Rb": {"Vzz_1e21_V_per_m2": 1.04, "asymmetry": 0.88, "isotope": "87Rb", "quadrupole_coupling_size_MHz": 3.35, "highest_NQR_line_MHz": 1.88}, "Zn": {"Vzz_1e21_V_per_m2": -5.09, "asymmetry": 0.17, "Vzz_axis": "along c", "isotope": "67Zn", "quadrupole_coupling_size_MHz": 15.0, "highest_NQR_line_MHz": 4.47}, "Np": {"Vzz_1e21_V_per_m2": null}, "S1": {"Vzz_1e21_V_per_m2": 6.88, "asymmetry": 0.59, "isotope": "33S", "quadrupole_coupling_size_MHz": 11.6, "highest_NQR_line_MHz": 6.1}, "S2": {"Vzz_1e21_V_per_m2": 7.69, "asymmetry": 0.15, "isotope": "33S", "quadrupole_coupling_size_MHz": 12.9, "highest_NQR_line_MHz": 6.47}}}, "ground_state": {"method": "r²SCAN+rVV10", "program": "dft", "energy_above_hull_meV_per_atom": 17, "magnetic_order": "antiferromagnetic"}, "notes_on_the_results": {"notes": ["In 10²¹ V/m², Vzz comes out as +16.9 (asymmetry 0.67) at Np. That isn't given as a value, since the f shell may be partly filled, and this calculation can't be relied on for which of its orbitals are filled.", "Where the asymmetry is near 1, Vzz's sign and axis say little."]}, "run_times": {"this_property": ["r²SCAN+rVV10 single point with electric field gradients (24 atoms, 72 k-points, spin-polarised): 14 min on 16 vCPUs (Intel Xeon)."]}}